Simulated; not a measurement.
{"formula": "C8H9BrOS", "space_group": "P-1", "property": "effective masses", "method": {"name": "r²SCAN+rVV10 without spin–orbit coupling or phonons, as the bare bands' conductivity masses, averaged over each edge's carriers at 300 K", "program": "The DFT code and BoltzTraP2 26.3.1", "known_error": "We have no test on crystals of molecules, whose masses depend strongly on the functional, and whose real carriers often hop as small polarons."}, "notes": ["A carrier's mass is the harmonic mean over directions.", "The distance to the next band is the least at one k-point, among the states within 0.1 eV of the edge.", "Values are capped at 50 mₑ. A heavier mass is only rough, and the interpolation's noise can make it far too light.", "Coordinates of k are in the reciprocal axes of the conventional cell.", "The remaining notes are on the crystal's structure and ground state.", "In a crystal of molecules, the gap in r²SCAN+rVV10 was typically 35 to 45% narrower than by G₀W₀ in our tests."], "structure": {"cell": {"a": 6.374, "b": 7.519, "c": 8.589, "alpha": 82.34, "beta": 89.38, "gamma": 81.07}, "sites": [["C", "2i", 0.0061, 0.2754, 0.1578], ["C", "2i", 0.0447, 0.2544, 0.4644], ["C", "2i", 0.1046, 0.1756, 0.0538], ["C", "2i", 0.137, 0.2216, 0.3077], ["C", "2i", 0.2962, 0.0625, 0.1391], ["C", "2i", 0.3526, 0.2975, 0.2848], ["C", "2i", 0.4593, 0.1943, 0.1548], ["C", "2i", 0.4664, 0.255, 0.4426], ["H", "2i", -0.0438, 0.1478, 0.5141], ["H", "2i", 0.0619, 0.616, 0.548], ["H", "2i", 0.0736, 0.1846, 0.9292], ["H", "2i", 0.1254, 0.6141, 0.8606], ["H", "2i", 0.3607, 0.9335, 0.1004], ["H", "2i", 0.3864, 0.8818, 0.8055], ["H", "2i", 0.425, 0.6502, 0.5414], ["H", "2i", 0.4786, 0.2826, 0.0462], ["H", "2i", 0.443, 0.8817, 0.5468], ["O", "2i", 0.2212, 0.0341, 0.2984], ["S", "2i", 0.2653, 0.2661, 0.5961], ["Br", "2i", 0.2963, 0.5648, 0.2246]], "relaxed_in": "r²SCAN+rVV10", "starting_structure": "a measured one from the Crystallography Open Database"}, "values": {"electron_mass_mₑ": 1.5, "electron_masses_by_direction_mₑ": {"at 7° from b": 0.71, "at 13° from the normal to the ab plane": 2.8, "at 12° from the normal to the bc plane": 4.6}, "electron_density_of_states_mass_mₑ": 1.9, "effective_density_of_conduction_states_at_300_K_per_cm3": 6.4e+19, "conduction_bottom_at": "zone-boundary point k = (0, 0.5, 0.5)", "distance_to_the_next_conduction_band_eV": 0.15, "hole_mass_mₑ": 2.6, "hole_masses_by_direction_mₑ": {"along [1−10]": 0.87, "at 11° from [110]": "over 50", "normal to the ab plane": "over 50"}, "hole_density_of_states_mass_mₑ": 9.1, "effective_density_of_valence_states_at_300_K_per_cm3": 6.8e+20, "valence_top_at": "zone-boundary point k = (0, 0, 0.5)", "distance_to_the_next_valence_band_eV": 0.59}, "ground_state": {"method": "r²SCAN+rVV10", "program": "dft", "energy_above_hull_meV_per_atom": 235, "magnetic_order": "none"}, "notes_on_the_results": {"notes": ["Holes, whose edge lies at the zone-boundary point k = (0, 0, 0.5): 0.87 mₑ along [1−10], 62 at 11° from [110] and 2100 normal to the ab plane, with a harmonic mean of 2.58. Their density-of-states mass, with all bands and valleys, is 9.07 mₑ. At the edge's own wavevector, the next band lies 1.04 eV lower. Among the states within 0.1 eV of the edge, that vertical distance falls to about 0.59 eV.", "The remaining notes are on the crystal's structure and ground state.", "Its volume ends 7% smaller than in the measured structure from which it began. The calculation leaves out thermal and zero-point expansion."]}, "run_times": {"this_property": ["r²SCAN+rVV10 single point with band energies, 5 runs (40 atoms, 24 k-points): from 15 s (bands at 74 k-points) to 24 s (bands at 320 k-points) on 16 vCPUs (AMD EPYC), summing to 88 s.", "BoltzTraP2, band interpolation and Boltzmann transport (40 atoms, 5 bands, 600 irreducible k-points): 5 s on 4 vCPUs (Intel Xeon).", "Together these used 24 vCPU-minutes."]}}